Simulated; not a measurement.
{"formula": "LaNiSi2", "space_group": "Cmcm", "property": "vacancy", "of": {"defect": "La vacancy", "charge": 0}, "method": {"name": "r²SCAN supercell, relaxed in a fixed cell", "program": "dft", "known_error": "In 25 pure metals the vacancy's energy was 0.3 eV from the measured one on average and up to 1.1 eV off; no alloy or metallic compound was checked, and of magnetic compounds only two oxides, whose O vacancies were 0.3 and 0.9 eV too high."}, "notes": ["It is in a supercell of 48 atoms that repeats every 9.4 Å.", "In the compound the chemical potential of La is at most its element's, and wherever it is lower, the vacancy costs less by as much."], "structure": {"cell": {"a": 4.229, "b": 16.627, "c": 4.095}, "sites": [["La", "4c", 0, 0.108, 0.25], ["Ni", "4c", 0, 0.3177, 0.25], ["Si", "4c", 0, 0.4591, 0.25], ["Si", "4c", 0, 0.75, 0.25]], "relaxed_in": "r²SCAN", "starting_structure": "a calculated one from the Materials Project"}, "values": {"formation_energy_with_its_atom_put_in_its_element_eV": 4.92, "the_same_with_no_atom_moved_eV": 5.13, "element_as": "double hcp La (space group P6_3/mmc)", "change_of_net_moment_muB": 0.0}, "ground_state": {"method": "r²SCAN", "program": "dft", "energy_above_hull_meV_per_atom": 0, "magnetic_order": "none"}, "notes_on_the_results": {"notes": ["Relaxing moves the nearest atoms: 10 Si by between 0.15 Å inwards and 0.02 Å outwards; 5 Ni by between 0.01 Å inwards and 0.11 Å outwards.", "A learned potential (PET-OMat) gave DFT its first guess, and found no other low minimum by pushing the atoms around this vacancy."]}, "run_times": {"this_property": ["The learned potential PET-OMat, relaxations of a supercell with a vacancy (47 atoms, 1 defect position): 29 s on 16 vCPUs (AMD EPYC).", "r²SCAN relaxation in a fixed cell, 2 runs (3×3×3 k-mesh): 53 s (48 atoms, 4 steps) and 61 s (47 atoms, 5 steps) on 16 vCPUs (AMD EPYC).", "r²SCAN single point, 5 runs: from 22 s (8 atoms, 1,080 k-points) to 2.9 min (47 atoms, 180 k-points) on 16 vCPUs (AMD EPYC), summing to 6.3 min.", "r²SCAN single point (8 atoms, 162 k-points): 15 s on 4 vCPUs (AMD EPYC).", "Together these used 2.3 vCPU-hours.", "Its runs, timed or not, include those on the perfect crystal, but not any shared ones behind its element's energy."]}}